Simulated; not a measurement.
{"subject": "Diffusion of one F adatom on bare θ-TaN(0001), ending in Ta", "series": ["Adatoms on bare θ-TaN(0001), ending in Ta, in which the adatom changes", "F adatoms on bare faces of compounds and semiconductors, in which the substrate changes"], "substrate": "The cell has Ta₄₈N₃₆ and one adatom, in 10.15 × 10.15 Å at 120°, and is 24.1 Å high. The slab was cut from the bulk crystal, with 7 atomic layers, and Ta outermost on both sides. The lowest 3 are held at the bulk's places. Its lattice constants are r²SCAN+rVV10's. θ-TaN has the structure of WC, and isn't the usual hexagonal phase, ε. Barrier films are mostly cubic or amorphous. The clean slab was relaxed in each semilocal method, also from one random shake, which found nothing lower by over 0.02 eV.", "method": {"rev-vdW-DF2": "Plane-wave PAW in the DFT code, with a cutoff of 510 eV (the middle of a smooth one), 3 × 3 k-points centred on Γ, Gaussian smearing of 0.15 eV extrapolated to zero, and a dipole correction. Sites and saddles were run without spin, unless a test of each found a lower magnetic state. Each site and saddle is converged to 0.03 eV/Å on DFT's own forces, and each saddle's DFT curvature along its path is negative or nearly zero, unless a doubt says otherwise. Forces had an SCF tolerance of 1e-6 eV an atom, which is looser than the default. Each energy had the default, and the program's search for lower electronic states. In a magnetic slab that search keeps the order of the slab's moments.", "r²SCAN+rVV10": "Converged in the same way in the same cell, with a cutoff of 570 eV. Its points began at rev-vdW-DF2's, and it had no search of its own for other sites or paths.", "RPBE": "Converged in the same way in the same cell, with a cutoff of 510 eV. Its points began at rev-vdW-DF2's, and it had no search of its own for other sites or paths.", "search": "The learned potential PET-MAD-S v1.6.0 and then PET-OMAD-S v1.0.0, corrected to this case's 21 rev-vdW-DF2 points, proposed the structures. From 6 unlike places it found 3 sites and traced 2 paths between sites. Exchange with the surface's atoms isn't covered. Every energy here is DFT's, but which sites a saddle joins, and the stability of each point in other directions, rest on that corrected potential.", "left_out": "The energies have no zero-point or thermal part, and no spin–orbit coupling. The cell is neutral, and the surface has no defects but those named."}, "known_errors": ["Against 87 measured barriers on flat faces, mostly of metals, r²SCAN+rVV10's median error is 26% (0.08 eV), more often too high than too low, which misses our mark of 20%. Between cases that share an adatom or a substrate and differ by over 0.1 eV, it has the right order in 169 of 186 pairs, with a mean error of 47% of the mean difference. The measurements have errors too, and those of different laboratories sometimes differ severalfold. Only 9 of them aren't on metals (Ge(001), Si(001), TiO2(110), graphene), and there the median error is 31% (0.09 eV), or 26% in PBEsol.", "Against 26 measured adsorption energies of metal atoms, nearly all on metals, r²SCAN+rVV10's median error is 26% (0.53 eV; always guessing the measured median gives 15%), and it binds too strongly in 21. That misses our mark of 10%.", "A harder search from other starts, begun on another potential, was made for 19 random cases of this sort (4 slower ones, on the less symmetric faces above all, had not ended, and may do worse). It changed 1 of 18 barriers by over 0.03 eV (+0.12 eV), and 3 more had a value in only one of the searches. Rearranged structures are only met by chance, and it met one over 0.1 eV below the usual search's lowest in 4 of those cases. In one its lowest site was 0.1 eV (3%) lower.", "Thicker or wider slabs of this sort weren't tried with an adatom."], "meanings": "An adsorption energy is from the clean slab and the free atom, and is negative where the atom binds. A barrier for hopping is the highest saddle on the lowest route that was found from the adatom's lowest site to a copy of it, less that site's energy. A structure counts as rearranged, and not as a site, if an atom of the slab has left its place, or if the adatom lies over 2 Å below where it would touch the slab from above (by covalent radii).", "doubts": ["Some of these results are doubtful; see the notes after them."], "energies_eV": {"barrier for hopping, in the easiest direction": {"rev-vdW-DF2": 0.447, "r²SCAN+rVV10": 0.606, "RPBE": 0.383}, "adsorption energy": {"rev-vdW-DF2": -6.066, "r²SCAN+rVV10": -6.107, "RPBE": -5.44}}, "agreement_between_methods": ["The barrier for hopping spans 0.223 eV among these 3 methods, or 47% of their mean size.", "The adsorption energy spans 0.667 eV among these 3 methods, or 11% of their mean size.", "They agree on the sign of each energy that more than one of them gives."], "rates_per_second": {"about": "At 25, 100, 250 and 400 °C, for crossing one copy of that saddle from the site that its barrier counts from, by transition-state theory with no tunnelling or recrossing. Every method takes rev-vdW-DF2's prefactors, which treat the adatom alone, on a held slab, as a quantum harmonic oscillator. The prefactors haven't been checked against measurements, and an error of 0.1 eV in a barrier changes a rate 49-fold at 25 °C and 5.6-fold at 400 °C.", "hopping, in the easiest direction": {"prefactor": "6.5e12, 6.4e12, 6.4e12, 6.3e12 (from vibrations of 6.7, 6.7 and 11.5 THz at the site, and 6.9 and 11.9 THz across the saddle)", "rev-vdW-DF2": "1.8e5, 5.9e6, 3.1e8, 2.8e9", "r²SCAN+rVV10": "3.7e2, 4.2e4, 9.2e6, 1.8e8", "RPBE": "2.2e6, 4.3e7, 1.3e9, 8.6e9", "fastest_over_slowest": "5.9e3, 1.0e3, 1.4e2, 47"}}, "routes_in_rev-vdW-DF2": {"barrier for hopping, in the easiest direction": "Routes of this height span the whole plane. On the corrected potential one of them has 2 moves, of 1.7 and 1.7 Å, and advances by (2.5, -1.5) Å."}, "sites_and_saddles_in_rev-vdW-DF2": {"lowest site": {"nearest_neighbours_A": "3 Ta at 2.21", "height_over_the_clean_slab's_outermost_atom_A": 1.37, "most_displaced_atom_of_the_slab": "Ta, by 0.04 Å", "adatom's_Bader_charge_e": -0.76, "adatom's_Hirshfeld_moment_muB": 0.0, "change_in_the_work_function_eV": -0.1, "atoms_around_the_adatom_A": "F 0.00 0.00 0.00; Ta 1.73 0.00 -1.38; Ta -0.87 1.50 -1.38; Ta -0.87 -1.50 -1.38; N 0.00 0.00 -2.81; Ta -3.41 0.00 -1.38; Ta 1.71 -2.95 -1.38; Ta 1.71 2.95 -1.38; N -0.01 -2.93 -2.84; N -2.54 -1.47 -2.84; N -0.01 2.93 -2.84; N 2.54 -1.46 -2.84; N -2.54 1.47 -2.84; N 2.54 1.46 -2.84"}, "saddle of the hop": {"energy_over_the_lowest_site_eV": 0.447, "nearest_neighbours_A": "2 Ta at 2.16", "height_over_the_clean_slab's_outermost_atom_A": 1.58, "most_displaced_atom_of_the_slab": "Ta, by 0.06 Å", "adatom's_Bader_charge_e": -0.76, "adatom's_Hirshfeld_moment_muB": 0.0, "change_in_the_work_function_eV": -0.04, "adatom's_rough_share_of_the_motion_along_the_path": 0.95, "atoms_around_the_adatom_A": "F 0.00 0.00 0.00; Ta -1.46 -0.41 -1.54; Ta 1.08 1.06 -1.54; Ta 1.07 -1.85 -1.57; N -0.63 1.09 -3.03; Ta -1.50 2.61 -1.58; N -0.63 -1.85 -3.04; N 1.92 -0.37 -3.04; Ta -1.49 -3.32 -1.59; Ta 3.62 -0.37 -1.59"}, "other site 1": {"energy_over_the_lowest_site_eV": 0.395, "nearest_neighbours_A": "3 Ta at 2.26", "height_over_the_clean_slab's_outermost_atom_A": 1.54, "most_displaced_atom_of_the_slab": "Ta, by 0.03 Å", "adatom's_Bader_charge_e": -0.77, "adatom's_Hirshfeld_moment_muB": 0.0, "change_in_the_work_function_eV": -0.03, "atoms_around_the_adatom_A": "F 0.00 0.00 0.00; Ta 0.84 1.45 -1.51; Ta 0.84 -1.45 -1.51; Ta -1.68 0.00 -1.51; N 1.70 0.00 -3.00; N -0.85 1.47 -3.00; N -0.85 -1.47 -3.00; Ta 3.41 0.00 -1.55; Ta -1.71 2.96 -1.55; Ta -1.71 -2.96 -1.55"}}, "clean_surface": {"work_function_eV": {"rev-vdW-DF2": 5.22, "r²SCAN+rVV10": 5.22, "RPBE": 4.92}, "top_layer's_d_band_centre_from_the_Fermi_level_eV": {"rev-vdW-DF2": {"Ta": 1.27}}, "largest_Hirshfeld_moment_of_an_atom_muB": {"rev-vdW-DF2": 0.0, "r²SCAN+rVV10": 0.32, "RPBE": 0.0}}, "free_atom": {"moment_muB": {"rev-vdW-DF2": 1.0, "r²SCAN+rVV10": 1.0, "RPBE": 1.0}}, "notes_on_the_results": {"doubts": ["For the clean slab, the program warned in r²SCAN+rVV10 that a lower magnetic order may exist.", "For the clean slab, the program warned in r²SCAN+rVV10 that it couldn't confirm the electronic state as the lowest.", "The clean slab is magnetic in r²SCAN+rVV10 (up to 0.32 μB on an atom), but not in rev-vdW-DF2 and RPBE. That magnetism may be an error of the functional, which its values then carry."]}, "run_times": ["r²SCAN+rVV10 relaxation of a clean slab (84 atoms): 3,736 s on 16 vCPUs (AMD EPYC).", "rev-vdW-DF2 relaxation of a clean slab, 2 runs (84 atoms): 76 to 416 s each on 16 vCPUs (AMD EPYC).", "search for sites and paths on the learned potential PET-MAD-S v1.6.0 (85 atoms): 190 s on 8 vCPUs (AMD EPYC).", "rev-vdW-DF2 single points that steer the search in the DFT code, 4 runs (85 atoms): 44 to 527 s each on 16 vCPUs (AMD EPYC, Intel Xeon).", "search for sites and paths on the learned potential PET-OMAD-S v1.0.0, corrected to the DFT points so far, 4 runs (85 atoms): 82 to 148 s each on 8 vCPUs (AMD EPYC, Intel Xeon).", "rev-vdW-DF2 points that settle a minimum, and its search for lower states, in the DFT code, 2 runs (85 atoms): 539 to 793 s each on 16 vCPUs (AMD EPYC).", "rev-vdW-DF2 points that settle a saddle, and its search for lower states, in the DFT code, 2 runs (85 atoms): 868 to 1,056 s each on 16 vCPUs (Intel Xeon, Intel Xeon 6975P-C).", "rev-vdW-DF2 single point of a clean slab, with the search for lower states, in the DFT code (84 atoms): 363 s on 16 vCPUs (AMD EPYC).", "rev-vdW-DF2 states of a free atom in the DFT code (1 atoms): 24 s on 8 vCPUs (AMD EPYC).", "rev-vdW-DF2 single points for the adatom's vibrations in the DFT code, 2 runs (85 atoms): 257 to 365 s each on 16 vCPUs (AMD EPYC).", "r²SCAN+rVV10 single point of a clean slab, with the search for lower states, in the DFT code (84 atoms): 6,896 s on 16 vCPUs (Intel Xeon).", "r²SCAN+rVV10 states of a free atom in the DFT code (1 atoms): 36 s on 8 vCPUs (AMD EPYC).", "r²SCAN+rVV10 points that settle a minimum, and its search for lower states, in the DFT code (85 atoms): 9,589 s on 16 vCPUs (AMD EPYC 9755).", "r²SCAN+rVV10 points that settle a saddle, and its search for lower states, in the DFT code (85 atoms): 6,641 s on 16 vCPUs (AMD EPYC).", "RPBE relaxation of a clean slab, 2 runs (84 atoms): 134 to 441 s each on 16 vCPUs (AMD EPYC).", "RPBE single point of a clean slab, with the search for lower states, in the DFT code (84 atoms): 514 s on 16 vCPUs (AMD EPYC).", "RPBE states of a free atom in the DFT code (1 atoms): 22 s on 8 vCPUs (AMD EPYC 9755).", "RPBE points that settle a minimum, and its search for lower states, in the DFT code (85 atoms): 1,588 s on 16 vCPUs (Intel Xeon).", "RPBE points that settle a saddle, and its search for lower states, in the DFT code (85 atoms): 845 s on 16 vCPUs (AMD EPYC)."]}